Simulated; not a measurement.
{"formula": "HfZrZn6", "space_group": "P-6m2", "property": "surface energy and work function", "of": {"face": "(1 0 -1 1)", "terminations": ["2 Zn, with ZrZn at 1.09 Å beneath it as cut", "2 Zn, with HfZn at 1.10 Å beneath it as cut"]}, "method": {"name": "r²SCAN on a slab", "program": "dft", "known_error": "In our r²SCAN tests, work functions were 0.2 eV too low on average and up to 0.7 (37 faces of 16 crystals), and five elements' mean surface energies within 21% of measurement; compounds' are untested."}, "notes": ["The surface stress is rough: in our test on one face of a metal, it went from 0.8 to 1.9 N/m with the mesh and the thickness.", "The slab's two sides differ, so its energy and stress are their means, and any pair of numbers is in the order of the terminations.", "The slab is bare and stoichiometric. A learned potential (PET-OMat) chose its cut and starting positions, from which r²SCAN relaxed it, with its middle held. A reconstruction may have been missed, and no other thickness was tried.", "The values leave out spin–orbit coupling."], "structure": {"cell": {"a": 5.818, "c": 4.319}, "sites": [["Hf", "1a", 0, 0, 0], ["Zr", "1d", "1/3", "2/3", 0.5], ["Zn", "3j", 0.5104, 0.4896, 0], ["Zn", "3k", 0.8247, 0.1753, 0.5]], "relaxed_in": "r²SCAN", "starting_structure": "a calculated one, made by putting other elements into a structure from the Materials Project or the Crystallography Open Database and relaxing it with the learned potential PET-OMat", "slab": {"atoms": 32, "thickness_A": 13.1, "surface_cell": {"a": 5.82, "b": 7.25, "gamma": 66.3}}}, "values": {"mean_surface_energy_J_per_m2": 1.65, "work_function_eV": [4.28, 4.3], "mean_tensile_surface_stress_averaged_over_directions_N_per_m": 1.9, "outer_atoms_move_out_from_slab_middle_A": [{"Zn": -0.08}, {"Zn": -0.09}]}, "ground_state": {"method": "r²SCAN", "program": "dft", "energy_above_hull_meV_per_atom": 8, "magnetic_order": "none"}, "notes_on_the_results": {"notes": ["The cut breaks 25.9 Zn–Zn (2.68 to 3.09 Å), 13.0 Hf–Zn (2.79 to 2.91 Å) and 13.0 Zr–Zn (2.80 to 2.91 Å) bonds per nm², for the two new faces together.", "Another cut of this face gives 1.71 J/m², as the mean of its two sides."]}, "run_times": {"this_property": ["The learned potential PET-OMat, first guess at the structure, which DFT may not use (8 atoms): 10 s on 4 vCPUs (AMD EPYC).", "The learned potential PET-OMat, screening and relaxations of candidate slabs, 3 runs (at most 112 atoms): from 22 s (1 face) to 3.0 min (12 faces) on 16 vCPUs (AMD EPYC), summing to 4.6 min.", "r²SCAN relaxation in a fixed cell, 4 runs (cell with vacuum): from 28 s (24 atoms, 49 k-points, 4 steps) to 2.0 min (32 atoms, 49 k-points, 5 steps) on 16 vCPUs (Intel Xeon), summing to 4.0 min.", "r²SCAN single point, 4 runs (cell with vacuum): from 13 s (24 atoms, 100 k-points) to 2.0 min (32 atoms, 100 k-points) on 16 vCPUs, summing to 4.8 min.", "r²SCAN single point, 3 runs (8 atoms): from 24 s (1,600 k-points) to 78 s (1,690 k-points) on 4 vCPUs (Intel Xeon), summing to 2.6 min.", "Together these used 3.8 vCPU-hours.", "These runs were for 4 cuts of its faces together."]}}